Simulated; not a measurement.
{"formula": "Na2Ga2SeS2", "space_group": "C2/m", "property": "refractive index and optical absorption", "method": {"name": "r²SCAN by independent particles, moved to HSE06's gap, without excitons, local fields, phonons or spin–orbit coupling", "program": "dft", "known_error": "In our tests on 54 crystals with direct gaps over 1.2 eV, it missed the refractive index measured below the gap by 3% on average, while Abbe numbers were about a quarter too high, and absorption near the edge was often only half the measured."}, "notes": ["The onsets share the error of HSE06's gap. In our tests on 150 semiconductors to which it gave 1 to 4 eV, HSE06 missed the measured gap by 0.3 eV on average, and was up to about 1 eV too narrow in ionic ones.", "Coordinates of k are in the reciprocal axes of the conventional cell.", "The remaining notes are on the crystal's structure and ground state.", "The gap in r²SCAN is typically 20 to 30% too narrow, by our tests."], "values": {"refractive_index_at_long_wavelengths": 2.3, "electronic_permittivity": 5.3, "refractive_index_at_589_nm": 2.45, "refractive_index_at_589_nm_by_polarisation": {"at 36° from c": 2.4, "at 51° from a": 2.47, "along b": 2.47}, "birefringence_at_long_wavelengths": 0.075, "birefringence_at_589_nm": 0.072, "abbe_number": null, "onset_of_direct_absorption_at_1_per_μm_eV": 2.71, "onset_above_band_gap_eV": 0.09, "onset_of_direct_absorption_at_10_per_μm_eV": 3.64, "direct_absorption_at_589_nm_per_μm": 0, "efficiency_of_an_ideal_solar_cell_0.5_μm_thick_by_direct_absorption_percent": 8.1}, "structure": {"cell": {"a": 6.606, "b": 11.603, "c": 8.406, "beta": 104.55}, "sites": [["Na", "2a", 0, 0, 0], ["Na", "2d", 0, 0.5, 0.5], ["Na", "4g", 0, 0.3358, 0], ["Ga", "8j", 0.0469, 0.1748, 0.6481], ["Se", "4i", 0.249, 0, 0.7555], ["S", "8j", 0.2338, 0.1742, 0.2308]], "relaxed_in": "r²SCAN", "starting_structure": "a calculated one, made by putting other elements into a structure from the Materials Project or the Crystallography Open Database and relaxing it with the learned potential PET-OMat"}, "ground_state": {"method": "r²SCAN", "program": "dft", "energy_above_hull_meV_per_atom": 3, "magnetic_order": "none"}, "notes_on_the_results": {"notes": ["Every transition is moved up by 0.41 eV, which makes the least direct gap 2.62 eV, as in HSE06. That is also its band gap.", "The transition across r²SCAN's least direct gap, at the zone-boundary point k = (0, 0, 0.5), is allowed: its Kane energy 2|p|²/m is 2.07 eV, as a mean over polarisations.", "Some polarisation reaches 1 per μm at 2.63 eV, and at 3.60 eV all of them do, a spread of 0.97 eV. The first polarisation lies at 26° from c and the last at 13° from a, 88° apart.", "Up to 10 eV, the mean ε₂, smoothed by 0.1 eV, has a peak of 10 at 5.9 eV.", "The mean index rises by 0.1381 from 656 to 486 nm, for an Abbe number of 10.5, which doesn't count, since the crystal absorbs at or near those wavelengths.", "Sunlight (AM1.5G) offers 4.8 mA/cm² above the band gap of 2.62 eV, of which a film 500 nm thick on a mirror, with no reflection at its front, absorbs 3.8. With only the radiative loss of a perfect absorber with that gap, a film's efficiency would be 8.1%."]}, "run_times": {"this_property": ["HSE06 single point with band energies (14 atoms, 30 k-points, bands at 4 k-points): 44 s on 16 vCPUs (Intel Xeon).", "r²SCAN single point with independent-particle optics (14 atoms, 75 k-points, 131 bands, k·p interpolation between the k-points): 2.0 min on 4 vCPUs (Intel Xeon).", "r²SCAN single point with independent-particle optics (14 atoms, 75 k-points, 1 k-point for the optics, 24 empty bands): 36 s on 4 vCPUs (Intel Xeon).", "Together these used 22 vCPU-minutes."]}}